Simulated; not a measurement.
{"formula": "Fe2NiRh", "space_group": "I4/mmm", "property": "Bader charges", "method": {"name": "r²SCAN, with Bader's analysis of the density", "program": "our DFT code", "known_error": "In our tests on over 100 crystals, our DFT code's and VASP's mean charges of an element differed by 0.01 e in the median, and by about 0.3 e at most, in perchlorates, where our DFT code's match a calculation with all the electrons."}, "notes": ["A Bader charge is not an oxidation state: in a salt it's usually smaller, and in an alloy it also counts how the atoms share the space.", "Our own script averages the atoms' charges, and gives any maximum of the density on a bond between two like atoms of a non-metal or metalloid to those atoms.", "Electrons between the atoms, as in an electride, count as an atom's unless the density has a maximum there.", "The remaining notes are on the crystal's structure and ground state.", "r²SCAN puts the magnetic metals Cr, Fe and Co too low in energy beside many of their compounds, so one that has been made can seem unstable, most of all where that element is among its competing phases.", "r²SCAN can give a metal moments that are too large, or that the real one lacks, and can choose the wrong order."], "caution": "The crystal's structure or ground state is in some doubt; see the notes after the results.", "values": {"mean_charges_e": {"Fe": 0.52, "Ni": -0.23, "Rh": -0.81}, "mean_basin_volumes_Å3": {"Fe": 10.7, "Ni": 12.0, "Rh": 16.5}}, "structure": {"cell": {"a": 3.843, "c": 6.749}, "sites": [["Fe", "4d", 0, 0.5, 0.25], ["Ni", "2a", 0, 0, 0], ["Rh", "2b", 0, 0, 0.5]], "relaxed_in": "r²SCAN", "starting_structure": "a calculated one from the Alexandria database"}, "ground_state": {"method": "r²SCAN", "program": "our DFT code", "energy_above_hull_meV_per_atom": 72, "magnetic_order": "ferromagnetic"}, "notes_on_the_results": {"notes": ["The remaining notes are on the crystal's structure and ground state.", "The ground state leaves out spin–orbit coupling, which is strong on Rh, and can change or remove the moments, and with them the order and any gap."]}, "run_times": {"this_property": ["Our DFT code, r²SCAN single point with Bader charges (4 atoms, 4,500 k-points, spin-polarised): 1.7 min on 4 vCPUs (AMD EPYC)."]}}